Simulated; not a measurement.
{"material": "amorphous SiO₂/largely crystalline HfO₂ with an oxide layer of 75% Nd and 25% Mo", "family": "dipole layers between amorphous silica and largely crystalline hafnia", "design": {"dopant": "Nd", "codopant": "Mo", "share": 25}, "added_cations_1e14_per_cm2": {"Mo": 1.81, "Nd": 5.44}, "method": "Learned potentials made this structure. NEP89 quenched the two films, and PET-MAD relaxed them, and then, with every mass set to 25 u, melted the middle of the stack at 5000 K, held it at 3200 K for 4.5 ps, cooled it to 1400 K in 9 ps and then to 100 K, and relaxed it. r²SCAN in our DFT code at 500 eV (PAW, Γ point, dipole correction) then relaxed it for up to 12 steps, towards 0.12 eV/Å. Atoms tagged 0 stayed where the potentials put them, and those tagged 2 moved as one body. The undoped stacks' and crystalline oxides' values were calculated beforehand in our DFT code, with the same PAW files. A threshold shift is the vacuum step of a blank, which is the same stack with a layer of HfO₂, less this stack's. The learned potential is poor for open 4f shells, so it melted La in place of Nd, and only the DFT relaxation tells the two apart. There Nd is trivalent, with its 4f electrons held in the core, so their levels are left out of the gap.", "check_against_measurements": "This method missed its check: for six elements, differences between mean shifts were 0.32 V off, where 0.25 was allowed and predicting no change gives 0.44. That supports a large change's direction, and not its size. The other quantities are unchecked. No measured shift was compared for Mo. No measured shift was compared for Nd.", "limits": "There is no silicon channel, gate metal or fixed charge, and the layer was put at the interface by hand. The potentials have no explicit long-range electrostatics. PET-MAD's energies favour large dipoles more than r²SCAN's do, so it probably exaggerates differences between layers. The slab's free faces can set its gap. The melt's height is fixed by an assumed volume for each oxide, which the added thickness mostly repeats.", "note": "This is one small glass. Its step scatters from glass to glass by 0.6 to 1.2 V, depending on the layer, so only the mean of many is a prediction. A state's shares are as our DFT code divides it among the atoms, and another division would give other shares.", "caution": "Some of these results are doubtful; see the notes after them.", "zero_of_the_shifts": "The blank only adds HfO₂ to HfO₂, which should shift nothing, yet its vacuum step lies 0.26 ± 0.05 V from that of the stack with no layer, for an unknown cause. So the zero of these shifts is unsure by about that much, and those from the blank were mostly more negative than the measured ones.", "threshold_shift_of_all_cells_V": {"mean": -0.444, "standard_error": 0.076, "cells": 126, "mean_from_the_stack_with_no_layer": -0.181}, "r2SCAN": {"vacuum_step_hafnia_less_silica_eV": -1.327, "slab_gap_eV": 2.91, "highest_filled_state_shares": {"Si": 0.01, "O": 0.96, "Hf": 0.0, "Mo": 0.0, "Nd": 0.02}, "lowest_empty_state_shares": {"Si": 0.0, "O": 0.38, "Hf": 0.01, "Mo": 0.57, "Nd": 0.04}, "threshold_shift_V": -0.367, "largest_force_left_eV_per_angstrom": 0.384, "dopants": {"Mo": {"effective_coordination_number": 4.44, "oxygen_bond_angstrom": 1.814, "share_of_its_oxygens_on_Si": 0.0, "share_of_its_oxygens_on_Hf": 0.44}, "Nd": {"effective_coordination_number": 5.36, "oxygen_bond_angstrom": 2.403, "share_of_its_oxygens_on_Si": 0.48, "share_of_its_oxygens_on_Hf": 0.33}}, "Si_O_Si_bridges": 41, "oxygens_on_one_Si": 14, "O_O_bonds": 0}, "structure_from_the_learned_potentials": {"cell_angstrom": [10.5, 10.5, 30.0], "elements": "Si O O O O O Si O O O O O Si Si O Si O O O Si O O O Si O Si Si Si O O Si Si O Si Si Si O O O Si Si O Si O O Si O O O O O Si O Si O O O O Si O Si O Si O O O O O O O O O O O O O O O Hf Hf O O O O O Hf Hf Hf Hf O O O O O O O Hf O Hf Hf O Hf O Hf Hf O O O O O Hf O O O O O O Hf O O O Hf O O Hf Hf O Hf O O Hf O Hf Hf O Hf O O O O O O Hf Hf O Mo O O O O Nd O O Nd O O O O O O O Nd Nd Nd O Mo Nd", "tags": "11011111001111111000010010000111011000100000100000101010101000101110011111122212122121211121221121222221222111211212211212111112221221221112221111111111111111111111111", "positions_angstrom": [[10.007, 1.909, 12.024], [2.384, 5.714, 10.694], [5.498, 1.942, 7.921], [4.913, 8.549, 14.051], [9.376, 3.316, 12.615], [3.755, 7.815, 10.12], [2.582, 6.828, 9.557], [2.831, 2.703, 14.662], [8.62, 5.064, 6.822], [3.021, 6.167, 8.128], [3.031, 3.87, 12.414], [7.068, 4.967, 11.555], [5.158, 8.407, 10.638], [2.284, 5.347, 12.263], [3.072, 6.479, 13.139], [2.635, 8.722, 19.758], [10.478, 7.466, 14.104], [2.45, 4.68, 5.919], [6.457, 4.384, 8.15], [3.416, 8.642, 6.383], [3.221, 0.674, 7.561], [8.03, 6.108, 9.446], [1.993, 8.897, 7.178], [6.089, 3.212, 7.099], [0.107, 4.261, 14.991], [8.752, 9.887, 7.444], [2.376, 6.126, 6.613], [6.188, 8.374, 7.934], [5.011, 3.895, 6.096], [3.992, 1.436, 10.022], [9.037, 7.155, 13.468], [4.59, 0.926, 11.465], [9.232, 0.253, 6.144], [7.528, 6.385, 10.993], [10.006, 4.512, 13.523], [0.744, 7.982, 7.705], [3.233, 3.182, 7.914], [9.786, 8.64, 7.616], [1.178, 7.604, 9.245], [7.53, 5.58, 7.938], [8.826, 3.444, 6.723], [0.48, 1.343, 7.762], [0.002, 1.269, 6.202], [3.533, 9.895, 5.352], [0.731, 5.17, 12.645], [3.462, 3.5, 6.315], [7.404, 2.807, 6.251], [4.726, 8.61, 7.316], [8.807, 0.345, 8.763], [3.287, 2.171, 5.408], [6.011, 6.482, 18.645], [3.953, 1.818, 8.463], [9.076, 0.687, 12.48], [2.821, 0.724, 5.955], [8.738, 5.545, 13.803], [9.991, 2.781, 5.795], [5.929, 1.616, 12.003], [9.069, 2.975, 8.265], [4.223, 7.079, 14.204], [6.768, 6.92, 7.515], [9.789, 1.638, 8.822], [0.836, 6.633, 6.775], [2.502, 2.431, 13.116], [7.237, 9.408, 7.27], [4.936, 9.794, 11.478], [10.209, 1.91, 10.374], [1.012, 2.002, 12.697], [3.229, 7.18, 5.702], [1.272, 0.677, 5.441], [8.712, 7.194, 11.824], [5.357, 3.681, 15.943], [6.124, 8.87, 9.439], [8.54, 7.125, 19.064], [8.861, 1.669, 20.989], [7.676, 1.961, 17.193], [10.03, 5.243, 24.599], [1.973, 5.249, 24.638], [7.541, 3.501, 22.83], [2.226, 1.752, 19.242], [0.825, 10.494, 24.218], [0.665, 6.492, 18.493], [10.068, 3.493, 22.641], [1.974, 8.742, 24.638], [6.104, 0.189, 18.861], [4.775, 5.255, 24.58], [10.097, 10.482, 20.499], [3.406, 8.748, 23.103], [10.285, 3.525, 20.588], [2.186, 5.258, 19.065], [1.009, 3.484, 18.933], [4.776, 1.754, 24.581], [2.066, 1.778, 17.183], [10.067, 6.995, 22.642], [4.816, 7.0, 22.621], [3.583, 3.371, 18.836], [8.889, 3.369, 19.126], [8.658, 5.251, 23.126], [6.605, 8.607, 17.068], [8.658, 1.751, 23.125], [0.826, 6.996, 24.22], [7.543, 7.003, 22.83], [6.066, 0.003, 24.213], [4.775, 8.752, 24.577], [10.15, 6.966, 20.331], [0.827, 3.494, 24.22], [2.287, 10.495, 22.82], [4.815, 3.498, 22.625], [0.917, 5.288, 20.716], [6.166, 5.212, 20.829], [5.39, 5.937, 14.236], [6.068, 3.502, 24.213], [6.069, 8.653, 20.413], [6.113, 1.733, 20.87], [7.215, 5.253, 24.643], [3.62, 1.699, 20.85], [2.29, 3.498, 22.823], [10.03, 8.751, 24.597], [7.379, 8.826, 18.879], [10.158, 8.95, 16.908], [1.977, 1.744, 24.638], [7.289, 2.784, 14.576], [6.068, 7.002, 24.21], [8.905, 5.268, 20.88], [4.736, 1.464, 16.693], [5.02, 6.83, 20.392], [3.371, 3.166, 16.534], [0.63, 0.389, 18.657], [3.407, 1.747, 23.106], [7.218, 1.754, 24.648], [7.539, 0.004, 22.831], [4.967, 3.501, 20.46], [7.215, 8.754, 24.644], [3.406, 5.25, 23.105], [4.955, 0.027, 20.494], [2.287, 6.998, 22.818], [8.657, 8.753, 23.124], [9.089, 8.746, 21.001], [6.319, 0.437, 15.069], [3.621, 5.232, 20.746], [4.814, 0.001, 22.624], [10.035, 1.745, 24.594], [10.066, 10.491, 22.639], [7.565, 5.175, 19.187], [7.483, 1.732, 19.381], [3.64, 8.752, 21.051], [0.616, 10.403, 16.848], [3.431, 1.224, 12.553], [1.07, 8.733, 20.194], [6.346, 3.455, 18.989], [8.621, 10.45, 19.065], [9.924, 3.361, 16.933], [2.36, 4.884, 16.99], [0.884, 1.7, 20.764], [6.916, 6.518, 16.008], [6.16, 7.345, 11.345], [10.217, 1.059, 15.902], [3.21, 10.15, 19.108], [2.07, 9.624, 16.147], [3.199, 7.322, 19.095], [3.487, 7.256, 15.659], [8.175, 5.054, 17.182], [5.916, 3.926, 13.007], [7.209, 10.066, 13.082], [4.597, 9.589, 16.2], [7.886, 8.03, 14.199], [6.393, 2.082, 15.958], [1.195, 6.985, 16.023]]}, "structure_after_r2SCAN": {"cell_angstrom": [10.5, 10.5, 30.0], "elements": "Si O O O O O Si O O O O O Si Si O Si O O O Si O O O Si O Si Si Si O O Si Si O Si Si Si O O O Si Si O Si O O Si O O O O O Si O Si O O O O Si O Si O Si O O O O O O O O O O O O O O O Hf Hf O O O O O Hf Hf Hf Hf O O O O O O O Hf O Hf Hf O Hf O Hf Hf O O O O O Hf O O O O O O Hf O O O Hf O O Hf Hf O Hf O O Hf O Hf Hf O Hf O O O O O O Hf Hf O Mo O O O O Nd O O Nd O O O O O O O Nd Nd Nd O Mo Nd", "tags": "11011111001111111000010010000111011000100000100000101010101000101110011111122212122121211121221121222221222111211212211212111112221221221112221111111111111111111111111", "positions_angstrom": [[9.778, 1.445, 11.94], [2.123, 5.471, 10.584], [5.498, 1.942, 7.921], [4.665, 7.803, 13.747], [9.081, 2.799, 12.633], [3.716, 7.526, 10.257], [2.487, 6.677, 9.582], [2.517, 2.222, 14.428], [8.62, 5.064, 6.822], [3.021, 6.167, 8.128], [2.588, 3.303, 12.044], [6.968, 4.744, 11.305], [5.106, 8.206, 10.648], [1.99, 4.815, 12.057], [2.792, 5.76, 13.108], [2.285, 7.709, 19.36], [10.367, 6.738, 14.093], [2.45, 4.68, 5.919], [6.457, 4.384, 8.15], [3.416, 8.642, 6.383], [3.221, 0.674, 7.561], [8.089, 6.089, 9.408], [1.993, 8.897, 7.178], [6.089, 3.212, 7.099], [-0.093, 3.798, 14.937], [8.752, 9.887, 7.444], [2.376, 6.126, 6.613], [6.188, 8.374, 7.934], [5.011, 3.895, 6.096], [4.01, 1.3, 9.98], [8.904, 6.628, 13.511], [4.513, 0.71, 11.426], [9.232, 0.253, 6.144], [7.51, 6.17, 10.938], [9.818, 4.019, 13.465], [0.744, 7.982, 7.705], [3.233, 3.182, 7.914], [9.786, 8.64, 7.616], [1.164, 7.574, 9.246], [7.53, 5.58, 7.938], [8.826, 3.444, 6.723], [0.48, 1.343, 7.762], [0.002, 1.269, 6.202], [3.533, 9.895, 5.352], [0.425, 4.638, 12.444], [3.462, 3.5, 6.315], [7.404, 2.807, 6.251], [4.726, 8.61, 7.316], [8.807, 0.345, 8.763], [3.287, 2.171, 5.408], [5.649, 5.469, 18.247], [3.953, 1.818, 8.463], [8.834, 0.185, 12.177], [2.821, 0.724, 5.955], [8.474, 5.0, 13.7], [9.991, 2.781, 5.795], [5.784, 1.457, 12.01], [9.069, 2.975, 8.265], [4.077, 6.313, 14.004], [6.768, 6.92, 7.515], [9.789, 1.638, 8.822], [0.836, 6.633, 6.775], [2.228, 1.932, 12.891], [7.237, 9.408, 7.27], [4.948, 9.592, 11.488], [10.149, 1.813, 10.378], [0.725, 1.406, 12.678], [3.229, 7.18, 5.702], [1.272, 0.677, 5.441], [8.676, 6.878, 11.877], [5.146, 2.76, 15.391], [6.035, 8.754, 9.453], [8.184, 6.103, 18.64], [8.52, 0.662, 20.603], [7.373, 0.834, 16.906], [9.66, 4.204, 24.198], [1.603, 4.21, 24.237], [7.171, 2.462, 22.429], [1.89, 0.785, 18.858], [0.455, 9.454, 23.818], [0.343, 5.483, 18.138], [9.698, 2.454, 22.24], [1.604, 7.703, 24.237], [5.793, -0.836, 18.556], [4.405, 4.216, 24.179], [9.797, 9.48, 20.084], [3.036, 7.708, 22.702], [9.935, 2.502, 20.172], [1.856, 4.227, 18.745], [0.673, 2.483, 18.508], [4.406, 0.715, 24.18], [1.908, 0.798, 16.795], [9.697, 5.956, 22.241], [4.446, 5.96, 22.22], [3.264, 2.389, 18.519], [8.553, 2.36, 18.703], [8.288, 4.212, 22.725], [6.292, 7.737, 16.819], [8.288, 0.712, 22.724], [0.456, 5.956, 23.819], [7.173, 5.964, 22.429], [5.696, -1.036, 23.812], [4.405, 7.713, 24.176], [9.791, 5.939, 19.915], [0.457, 2.455, 23.819], [1.917, 9.456, 22.419], [4.445, 2.459, 22.224], [0.542, 4.263, 20.364], [5.8, 4.206, 20.442], [5.284, 5.21, 13.949], [5.698, 2.463, 23.812], [5.716, 7.62, 20.088], [5.753, 0.724, 20.516], [6.845, 4.213, 24.242], [3.259, 0.658, 20.464], [1.92, 2.459, 22.422], [9.66, 7.712, 24.196], [7.092, 7.862, 18.629], [10.219, 8.008, 16.612], [1.607, 0.705, 24.237], [7.481, 2.052, 14.661], [5.698, 5.963, 23.809], [8.536, 4.248, 20.473], [4.587, 0.631, 16.489], [4.659, 5.822, 19.995], [3.207, 2.296, 16.256], [0.362, -0.544, 18.265], [3.037, 0.708, 22.705], [6.848, 0.715, 24.247], [7.169, -1.035, 22.43], [4.636, 2.479, 20.098], [6.845, 7.715, 24.243], [3.036, 4.211, 22.704], [4.591, -0.994, 20.121], [1.917, 5.959, 22.418], [8.287, 7.714, 22.723], [8.71, 7.731, 20.566], [6.024, -0.291, 14.591], [3.261, 4.224, 20.394], [4.444, -1.038, 22.224], [9.665, 0.705, 24.193], [9.696, 9.452, 22.238], [7.204, 4.15, 18.807], [7.144, 0.72, 19.032], [3.275, 7.725, 20.658], [0.541, 9.537, 16.422], [3.22, 0.769, 12.368], [0.722, 7.737, 19.801], [6.002, 2.432, 18.613], [8.332, 9.466, 18.687], [9.347, 2.369, 16.447], [2.286, 4.039, 16.734], [0.542, 0.71, 20.392], [6.582, 5.724, 15.86], [6.246, 7.262, 11.338], [10.01, 0.125, 15.518], [2.894, 9.107, 18.695], [2.001, 8.84, 15.654], [2.832, 6.308, 18.707], [3.51, 6.452, 15.54], [7.755, 4.06, 16.823], [6.476, 3.399, 12.958], [7.176, 9.285, 12.84], [4.393, 8.785, 15.859], [7.753, 7.487, 14.239], [6.183, 1.201, 15.623], [1.157, 6.041, 15.866]]}, "notes_on_the_results": {"known_limit": "Where our DFT code holds a lanthanide's 4f shell in the core, it uses pslibrary's PAW files with an added f projector. That projector was set by agreement with VASP, so a repeat in VASP isn't wholly independent. "}, "run_times": ["melt and quench of 2 cells with the learned potential PET-MAD, 64 runs (167 atoms): 3,159 to 6,174 s each on 4 vCPUs (AMD EPYC).", "r²SCAN relaxation in our DFT code, 128 runs (167 atoms): 173 to 892 s each on 16 vCPUs (AMD EPYC, Intel Xeon).", "HSE06 single point in our DFT code, 4 runs (167 atoms): 528 to 905 s each on 16 vCPUs (AMD EPYC)."]}